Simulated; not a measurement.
{"formula": "KAlF4", "space_group": "P4/mmm", "property": "electric field gradients and quadrupole couplings", "method": {"name": "r²SCAN", "program": "dft", "known_error": "In our tests on 74 crystals, 83 quadrupole couplings of various elements lay typically 10% from the measured ones, and within 25% four times in five, though small ones can be far off."}, "notes": ["The gradients are for atoms at rest. Vzz is the tensor's principal value of largest size. A coupling is the size of eQVzz/h, for the isotope's tabulated quadrupole moment Q (Stone, IAEA, INDC(NDS)-0833, 2021). A site's number counts its element's sites in the structure's order.", "The remaining notes are on the crystal's structure and ground state.", "A real form can lie above another if it is made at high pressure or temperature. DFT can also misrank two forms, as r²SCAN puts rutile above anatase, and hcp Co above bcc.", "The gap of a halide in r²SCAN is typically 25 to 35% too narrow, by our tests."], "values": {"sites": {"K": {"Vzz_1e21_V_per_m2": 0.71, "asymmetry": 0.0, "isotope": "39K", "quadrupole_coupling_size_MHz": 1.04, "highest_NQR_line_MHz": 0.521}, "Al": {"Vzz_1e21_V_per_m2": -2.34, "asymmetry": 0.0, "Vzz_axis": "along c (towards a neighbouring F)", "isotope": "27Al", "quadrupole_coupling_size_MHz": 8.3, "highest_NQR_line_MHz": 2.49}, "F1": {"Vzz_1e21_V_per_m2": 11.4, "asymmetry": 0.06}, "F2": {"Vzz_1e21_V_per_m2": 5.29, "asymmetry": 0.0}}}, "structure": {"cell": {"a": 3.619, "c": 6.165}, "sites": [["K", "1a", 0, 0, 0], ["Al", "1d", 0.5, 0.5, 0.5], ["F", "2e", 0, 0.5, 0.5], ["F", "2h", 0.5, 0.5, 0.213]], "relaxed_in": "r²SCAN", "starting_structure": "a calculated one from the Materials Project"}, "ground_state": {"method": "r²SCAN", "program": "dft", "energy_above_hull_meV_per_atom": 15, "magnetic_order": "none"}, "notes_on_the_results": {"notes": ["By Löwdin's projections, Al's p orbital along the axis of Vzz holds 0.37 electrons, and the two across it 0.37 each on average. These counts move charge from anions to cations, so they compare only between sites with like neighbours, and to about 0.03 electron. In our tests an imbalance of under 0.2 electron followed the gradient poorly.", "The remaining notes are on the crystal's structure and ground state.", "The crystal lies 15 meV per atom above another structure of this formula, a measured one (COD 1000208) in space group P2_1/m."]}, "run_times": {"this_property": ["r²SCAN single point with electric field gradients (6 atoms, 486 k-points): 5 s on 4 vCPUs (AMD EPYC).", "r²SCAN single point (6 atoms, 486 k-points): 5 s on 4 vCPUs (AMD EPYC).", "Together these used 40 vCPU-seconds."]}}